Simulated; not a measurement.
{"formula": "Ti2GeSi3", "space_group": "C222_1", "property": "thermal expansion", "method": {"name": "the quasi-harmonic approximation to first order (Grüneisen's relation), by finite displacements in r²SCAN", "program": "The DFT code for the forces and stresses, with our own scripts for the phonons and their sums", "known_error": "In our test of r²SCAN on 24 metals, mostly elements, the mean coefficient near 300 K was typically 10% from the measured one, and nine in ten were within 27%, while along an axis r²SCAN and PBEsol differed by up to 7 × 10⁻⁶/K in seven metals, and by 17 in a layered one."}, "notes": ["The phonons are frozen waves at one special wavevector, in a supercell of 24 atoms, with the crystal pulled and pushed by up to 0.8%.", "The modes and the stiffness are kept as at 0 K, so above 300 K a real crystal's coefficient usually rises further than these do.", "The full quasi-harmonic approximation, which lets the crystal soften as it swells and here, as a simplification, takes each frequency as a straight line in the strain, is no surer than the first order.", "In our test, a finer set of wavevectors typically moved the Grüneisen parameter of a group of modes by under 0.1, but by up to 0.4, and its mean frequency by up to 6%.", "The listed modes are at the volume of 0 K, and their Grüneisen parameters are for pressure from all sides. A single mode's is less sure than a group's, above all at a low frequency.", "In a metal the axes are much less sure than their mean.", "Left out are defects, melting and other changes of phase, and any anharmonicity beyond the modes' shift with strain.", "A mean coefficient is over the directions, and at one temperature unless a range is named. The bulk moduli are Reuss's bound. Those at 0 and 300 K are the static lattice's at those temperatures' volumes, so they have only the softening that comes from swelling. The modes are grouped by frequency, and their Grüneisen parameters are weighted by heat capacity. Those, the thermal pressures and any compliances are at the volume of 0 K with zero-point motion, and the mean coefficient is the thermal pressure over three times the modulus there.", "Wavevectors q are in the reciprocal axes of the conventional cell."], "structure": {"cell": {"a": 4.843, "b": 8.335, "c": 8.581}, "sites": [["Ti", "4a", 0.2472, 0, 0], ["Ti", "4b", 0, 0.751, 0.25], ["Ge", "4b", 0, 0.4146, 0.25], ["Si", "4b", 0, 0.0873, 0.25], ["Si", "8c", 0.244, 0.1638, 0.4968]], "relaxed_in": "r²SCAN", "starting_structure": "an ordered model of a disordered alloy, made by putting other elements into a structure from the Materials Project or the Crystallography Open Database and relaxing it with the learned potential PET-OMat"}, "values": {"mean_linear_expansion_at_300_K_1e-6_per_K": 10.4, "expansion_by_axis_at_300_K_1e-6_per_K": {"a": 10.1, "b": 12.2, "c": 8.9}, "thermal_pressure_by_axis_at_300_K_MPa_per_K": {"a": 4.1, "b": 4.1, "c": 4.7}, "compliances_at_0_K_per_TPa": {"S11": 3.56, "S22": 3.39, "S33": 2.8, "S12": -0.16, "S13": -0.79, "S23": -0.22}, "mean_linear_expansion_by_temperature_1e-6_per_K": {"100 K": 4.6, "200 K": 8.9, "300 K": 10.4, "400 K": 11.0, "500 K": 11.3, "700 K": 11.6, "1000 K": 11.8, "1300 K": 12.0}, "mean_linear_expansion_from_300_to_1000_K_1e-6_per_K": 11.4, "fully_quasi_harmonic_expansion_at_300_K_1e-6_per_K": 10.9, "electrons_part_of_expansion_1e-6_per_K": 0.1, "mean_gruneisen_parameter_at_300_K": 1.67, "mean_frequency_by_third_of_the_modes_cm-1": {"lowest": 171, "middle": 257, "highest": 338}, "gruneisen_parameter_by_third_of_the_modes": {"lowest": 1.7, "middle": 1.6, "highest": 1.7}, "part_of_mean_expansion_by_third_of_the_modes_1e-6_per_K": {"lowest": 3.8, "middle": 3.4, "highest": 3.1}, "thermal_pressure_at_300_K_MPa_per_K": 4.2, "zero_point_swelling_percent_of_volume": 0.64, "volume_at_300_K_Å3_per_atom": 14.6, "density_at_300_K_g_per_cm3": 4.79, "static_bulk_modulus_GPa": 139, "bulk_modulus_at_0_K_GPa": 136, "bulk_modulus_at_300_K_GPa": 133, "heat_capacity_at_constant_pressure_at_300_K_J_per_K_mol_atoms": 22.5, "specific_heat_at_300_K_J_per_g_K": 0.534, "electrons_part_of_heat_capacity_J_per_K_mol_atoms": 0.2, "calculated_wavevectors": [{"at": "q = (1/2, 1/2, 1/2)", "modes_as_cm-1_and_gruneisen_parameter": [[129, 1.9], [129, 1.9], [145, 1.7], [145, 1.7], [163, 1.6], [163, 1.6], [188, 1.65], [188, 1.65], [197, 1.51], [197, 1.51], [204, 1.91], [204, 1.91], [214, 1.5], [214, 1.5], [228, 1.52], [228, 1.52], [250, 1.73], [250, 1.73], [275, 1.82], [275, 1.82], [284, 1.78], [284, 1.78], [293, 1.58], [293, 1.58], [296, 1.63], [296, 1.63], [301, 1.86], [301, 1.86], [314, 1.84], [314, 1.84], [349, 1.56], [349, 1.56], [377, 1.55], [377, 1.55], [389, 1.52], [389, 1.52]]}]}, "ground_state": {"method": "r²SCAN", "program": "dft", "energy_above_hull_meV_per_atom": 65, "magnetic_order": "none"}, "notes_on_the_results": {"notes": ["The wavevectors were chosen by the learned potentials PET-OMAD and PET-MAD, which give 11.1 and 14.5 × 10⁻⁶/K for the mean coefficient, on structures that the potentials relaxed and DFT didn't. In our tests such a set typically missed a denser one's mean coefficient by 1%, and one time in ten by 4%, and an axis by three times as much.", "No mode at these wavevectors has a negative Grüneisen parameter.", "In DFT the crystal has no imaginary mode at the wavevectors that were calculated for these numbers, near the volume that zero-point motion gives it. The electrons are smeared by 0.25 eV, which can hide an instability that comes from states near the Fermi level. The crystal is stable throughout the zone in the learned potentials PET-OMAD, PET-MAD and PET-OMat, on structures that the potentials relaxed and DFT didn't.", "A separate calculation of its harmonic spectrum, by frozen waves, found no imaginary mode at its own wavevectors."]}, "run_times": {"this_property": ["The learned potential PET-OMAD, relaxation, and quasi-harmonic phonons in supercells (12-atom unit cell): 1.9 min on 4 vCPUs (AMD EPYC).", "The learned potential PET-MAD, relaxation, and quasi-harmonic phonons in supercells (12-atom unit cell): 3.1 min on 4 vCPUs (AMD EPYC).", "The learned potential PET-OMat, relaxation, and quasi-harmonic phonons in supercells (12-atom unit cell): 1.9 min on 4 vCPUs (AMD EPYC).", "r²SCAN single point, 30 runs (12 atoms, 405 k-points): 43 to 76 s each on 4 vCPUs (AMD EPYC), summing to 30 min.", "r²SCAN single point, 108 runs (24 atoms, 96 k-points): 27 to 58 s each on 16 vCPUs, summing to 72 min.", "Together these used 22 vCPU-hours."]}}